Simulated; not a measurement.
{"formula": "Tl3AgNp2S6", "space_group": "C2/m", "property": "relaxed structure and formation energy", "method": {"name": "r²SCAN+rVV10", "program": "dft", "known_error": "On compounds of Pa to Cm in our tests, with or without rVV10, it missed over 50 measured formation enthalpies by 0.07 to 0.08 eV per atom and 147 volumes by 2.2% on average."}, "notes": ["A learned potential took the relaxation's first steps, and DFT finished it. No distortion of lower symmetry was looked for, except any that an order of spins or orbitals brings, so the crystal may be unstable against one.", "The values with spin–orbit coupling rest on a further run, with no atom moved and the spins started along c. All the others leave it out. With Pa to Cm we haven't tested the coupling's effect on the formation energy against measurement, and it can differ much between functionals and between programs.", "The hull is built from a list of measured and predicted phases of these elements, in the same method. Most of those were relaxed by a learned potential and then loosely by DFT, which in a few left the potential's cell as it was.", "In our tests the cohesive energies of 22 transition metals missed by 0.4 eV per atom on average, and a compound carries its elements' errors in proportion.", "In our tests the cohesive energies of Th to Cm missed by up to 1 eV per atom.", "Without spin–orbit coupling, which lowers free atoms of Tl, Pb, Bi and Po, the cohesive energy is too high.", "A label such as Tl1 counts that element's sites, in the structure's order.", "The formation energy is relative to hcp Tl, fcc Ag, α-Np and orthorhombic S₈.", "Our list of phases has no other structure of this formula, so none was compared.", "A partly filled 5f shell has several states in r²SCAN, and a calculation can end in one that is up to 0.1 eV per atom above the lowest, with another gap and another ranking of the magnetic orders.", "The moments on neptunium are the spins alone, without the orbital moment, which opposes the spin and is usually as large or larger. The real moments on neptunium, and their order, may be quite different, or they may vanish.", "Neptunium has no stable isotope, so this crystal is radioactive.", "r²SCAN+rVV10 can choose the wrong magnetic order, or give one to a crystal that really has none."], "values": {"formation_energy_eV_per_atom": -1.125, "energy_above_hull_meV_per_atom": 25, "cohesive_energy_eV_per_atom": 4.34, "band_gap_eV": 0.86, "gap_is_direct": false, "least_direct_gap_eV": 0.89, "density_g_per_cm3": 7.54, "volume_Å3_per_atom": 25.46, "magnetic_order": "antiferromagnetic", "kind_of_order_is_decided_in_this_method": true, "net_moment_μB_per_formula_unit": 0.0, "formation_energy_with_spin_orbit_eV_per_atom": -1.082, "band_gap_with_spin_orbit_eV": 0.76, "dimensions_of_bonding": 3, "is_polar": false, "nearest_neighbours_Å": {"Np–S": 2.69, "Ag–S": 2.75, "Tl–S": 3.13}, "neighbours": {"Tl1": "6 S (2 at 3.16 and 4 at 3.24 Å) [TlS₆ octahedron, angles 75 to 105°]", "Tl2": "6 S (2 at 3.13, 2 at 3.19 and 2 at 3.22 Å) and 1 Tl at 3.77 Å [TlS₆ octahedron, angles 75 to 108°]", "Ag": "6 S (2 at 2.75 and 4 at 2.91 Å) [AgS₆ octahedron, angles 86 to 94°]", "Np": "6 S (2 at 2.69, 2 at 2.70 and 2 at 2.71 Å) [NpS₆ octahedron, angles 84 to 94°]", "S1": "2 Np at 2.69 Å, 1 Ag at 2.75 Å and 3 Tl (1 at 3.16 and 2 at 3.22 Å)", "S2": "2 Np at 2.70 and 2.71 Å, 1 Ag at 2.91 Å and 3 Tl (1 at 3.13, 1 at 3.19 and 1 at 3.24 Å)"}, "shortest_distances_of_other_pairs_Å": {"Np–Np": 3.96, "Ag–Np": 3.96}, "lowest_mixture_of_other_formulas": [{"formula": "TlAgNpS3", "space_group": "Cmcm", "share_of_atoms": 0.5, "formation_energy_eV_per_atom": -1.118, "structure_is_from": "OQMD"}, {"formula": "Tl4NpS4", "space_group": "C2/m", "share_of_atoms": 0.375, "formation_energy_eV_per_atom": -0.96, "structure_is_from": "Alexandria"}, {"formula": "Np3S5", "space_group": "Pnma", "share_of_atoms": 0.083, "formation_energy_eV_per_atom": -2.07, "structure_is_from": "the Materials Project"}, {"formula": "NpS3", "space_group": "P2_1/m", "share_of_atoms": 0.042, "formation_energy_eV_per_atom": -1.421, "structure_is_by_analogy": true}], "energy_above_that_mixture_meV_per_atom": 25}, "structure": {"cell": {"a": 6.846, "b": 11.968, "c": 7.778, "beta": 106.5}, "sites": [["Tl", "2a", 0, 0, 0], ["Tl", "4g", 0, 0.3423, 0], ["Ag", "2d", 0, 0.5, 0.5], ["Np", "4h", 0, 0.1672, 0.5], ["S", "4i", 0.2195, 0, 0.6931], ["S", "8j", 0.2461, 0.3217, 0.7088]], "relaxed_in": "r²SCAN+rVV10", "before_relaxation": {"source": "a calculated one from the Alexandria database", "space_group": "C2/m", "cell": {"a": 6.87, "b": 11.977, "c": 7.847, "beta": 106.49}, "sites": [["Tl", "2a", 0, 0, 0], ["Tl", "4g", 0, 0.3408, 0], ["Ag", "2d", 0, 0.5, 0.5], ["Np", "4h", 0, 0.1671, 0.5], ["S", "4i", 0.2148, 0, 0.6915], ["S", "8j", 0.2451, 0.3213, 0.7032]]}}, "notes_on_the_results": {"notes": ["Through its 6 S, each Tl shares edges with 6 Tl, 2 Ag and 4 Np, and corners with 2 Ag and 4 Np. Through its 6 S, Ag shares edges with 6 Tl and 6 Np, and corners with 6 Tl. Through its 6 S, Np shares edges with 6 Tl, 3 Ag and 3 Np, and corners with 6 Tl.", "Its gap is called direct or indirect in the zone of the magnetic cell, which is twice as large as the crystal's primitive cell and folds its bands. r²SCAN puts the filled 5f levels of neptunium too high and the empty ones too low, so the real gap may be much wider than r²SCAN's.", "Spin–orbit coupling changes the gap by at most a third, and on average narrows the direct gaps by under a third of the least one, so the bands are taken not to be inverted by it."]}, "run_times": {"relaxation_and_ground_state": ["The learned potential PET-OMat, first guess at the structure, which DFT may not use (12 atoms): 9 s on 4 vCPUs (AMD EPYC).", "r²SCAN+rVV10 single point (12 atoms, 40 k-points, spin-polarised): 2.0 min on 4 vCPUs (Intel Xeon).", "r²SCAN+rVV10 single point, 16 runs (spin-polarised, light settings): from 18 s (24 atoms, 54 k-points) to 8.1 min (24 atoms, 72 k-points) on 16 vCPUs, summing to 31 min.", "r²SCAN+rVV10 relaxation, 5 runs (spin-polarised): from 3.2 min (12 atoms, 360 k-points, 2 steps) to 12 min (24 atoms, 36 k-points, 8 steps) on 16 vCPUs (Intel Xeon), summing to 35 min.", "r²SCAN+rVV10 single point with band energies, 4 runs (24 atoms, spin-polarised): from 6.2 min (24 k-points, bands at 15 k-points) to 25 min (80 k-points, bands at 150 k-points) on 16 vCPUs (Intel Xeon), summing to 58 min.", "r²SCAN+rVV10+SOC single point with band energies, 2 runs (24 atoms, 24 k-points): 24 min (bands at 15 k-points) and 2.7 h (with a search for the band edges over many further k-points) on 16 vCPUs (Intel Xeon).", "Together these used 83 vCPU-hours."]}}